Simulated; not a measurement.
{"step": "Ta(CH3)2(NH)Cl2* → Ta(CH3)2NCl2* + H*", "face": "ε-TaN(10-11)", "about": "Part of a network of reactions for the thermal atomic layer deposition of TaN on itself. The slab was cut from the crystal at rev-vdW-DF2's lattice (a = 5.210, c = 2.913 Å), and is 9.2 Å thick, with its lowest 58% of atoms held and N outermost. In rev-vdW-DF2 it had the lowest surface energy of 12 endings with the film's own formula, of 4 low-index faces that aren't polar, each in its smallest cell. In rev-vdW-DF2's tests of this slab with Cl, CO and an adatom, a finer k-mesh than the energies' moved an energy of adsorption by up to 0.02 eV (0.7%), a wider cell (where the site was the same) by 0.006 eV (0.3%), and more held layers by 0.03 eV (1.1%), where the percentages are of those energies' mean size. Vibrations are taken on a rigid slab, so by the reduced mass the stretch of a bond to one of its N, other than H's, can be a quarter or more too low. The film is taken to be this form of the crystal, though it may grow in another, or be amorphous.", "method": "Plane-wave PAW DFT in our DFT code. rev-vdW-DF2 made the structures and vibrations, from starts that learned potentials proposed, and r²SCAN+rVV10, optB88-vdW and RPBE are single points on those structures. optB88-vdW is close kin to rev-vdW-DF2, so their agreement shows little, and RPBE has no dispersion, so it binds large fragments too weakly. A star marks what is adsorbed. Each fragment is alone in its cell on a clean face, where a film that grows is crowded and rough. Energies are electronic, with no zero-point energy unless they say so. The slab is Ta48N48, with its lowest 56 atoms held, in a cell of 1.12 nm² by 27.5 Å, with a dipole correction. Its k-mesh is 2×2 shifted for structures and 3×3 shifted for energies, which are extrapolated from a Gaussian smearing of 0.2 eV. Each energy had a search for lower electronic states. rev-vdW-DF2's also tested for a magnet, and the other methods have spin only where it found one. Wavenumbers are with the slab held still, so by the reduced mass the stretch of a bond to one of its atoms is too low, by up to about half where that atom is much the lighter. Reactants and products are each at their lowest found, and apart, from runs that aren't among those timed here. Atoms count as bonded within 1.22 times the sum of their covalent radii plus 0.1 Å, and hollows of different stacking aren't told apart.", "search": "The learned potential PET-MAD began 18 scans and 40 guesses with the bonds half made, and refined the lowest, which it also tried at 24 other places. Another learned potential climbed from 32 copies of the lowest tops. A second search began from a low pose of Ta(CH3)2(NH)Cl2* that DFT had relaxed, and DFT also tried pulling that apart. DFT tried 4 of the lowest paths, and a lower one may exist. Moves between sites and conformers are taken to be faster than the step. One calculator jumped between all these structures, which is the likely cause of any warning on its trajectory's energy.", "known_errors": ["Against 15 barriers of small molecules on Ru, Rh, Ir and NiAl, derived from measurements (three are those of functionals that match molecular beams, one of them RPBE), the mean absolute error was 0.41 eV (46% of the mean size) in rev-vdW-DF2, 0.50 (55%) in r²SCAN+rVV10, 0.35 (39%) in optB88-vdW and 0.16 (18%) in RPBE. On average rev-vdW-DF2 put the 7 from the gas 0.56 eV (77%) too low, the 5 splittings on the surface 0.29 eV (31%) too low and the 3 recombinations 0.28 eV (22%) too high. In rev-vdW-DF2, 29 differences between them of over 0.2 eV (0.87 on average) were 58% off, and 86% had the right sign. So rev-vdW-DF2 missed our pass mark (0.2 eV and 25%, with differences under 50% off and 85% right in sign). RPBE met it. Trends between faces are barely tested. No measured case had a halogen, a precursor or a large ligand, or was on Mo or a silicide.", "In all 26 whole reactions that were checked against tabulated enthalpies (of metal halides, carbonyls and RuO₄), all four methods put the way from the gaseous precursor to the film too far uphill, by a mean 1.6 to 1.9 eV a molecule (47% to 57% of the mean size). Their spread doesn't show this error, and how it's shared among the steps is unknown.", "A random 162 steps were searched again on PET-MAD alone, about three times as hard and from another seed. In rev-vdW-DF2 its top was over 0.1 eV lower (about 14% of a typical barrier) in 24, and that much higher in 11. Only 10 of the lower ones were converged saddles that lead to the products, and those were at most 0.5 eV lower.", "As a test of the program alone, VASP made r²SCAN+rVV10 single points on the same structures for 1099 steps of smaller fragments without spin. Its barriers differed from our DFT code's by a mean 0.004 eV (0.6% of their mean size), and by at most 0.03."], "outcome": "The top is a saddle that was converged on DFT's forces, with a negative curvature along its mode. DFT relaxations from its two sides gave the structures before and after it. Those could stop at 0.05 eV/Å, so either may be a shelf and no true minimum.", "top_above_the_reactants_eV": {"rev-vdW-DF2": 0.95, "r²SCAN+rVV10": 1.02, "optB88-vdW": 0.95, "RPBE": 1.1, "range": "0.15 eV, 15% of their mean size (0.07 eV without RPBE)"}, "reaction_energy_eV": {"rev-vdW-DF2": -0.91, "r²SCAN+rVV10": -0.93, "optB88-vdW": -0.96, "RPBE": -0.92, "range": "0.05 eV, 5% of their mean size (0.05 eV without RPBE)", "signs": "agree"}, "rates": {"about": "By transition-state theory, at kT/h over the highest in free energy of the top and the two sides, with no tunnelling, diffusion or count of equivalent paths. Where two fragments meet, a constant is per site, and is to be multiplied by both coverages. The adsorbate's atoms vibrate harmonically on a rigid slab, with imaginary modes and those under 50 cm⁻¹ raised to that, which understates the entropy of what is loosely bound.", "°C": [200, 300, 400], "forward": {"rev-vdW-DF2_zero_point_change_to_the_top_eV": -0.22, "rev-vdW-DF2_prefactor_over_the_top_at_300_°C_per_s": "7.5e+13", "log10_rate_constant_per_s": {"rev-vdW-DF2": [6.1, 7.5, 8.6], "r²SCAN+rVV10": [5.3, 6.9, 8.0], "optB88-vdW": [6.0, 7.5, 8.5], "RPBE": [4.4, 6.2, 7.4], "range": [1.7, 1.3, 1.2], "range_without_RPBE": [0.8, 0.6, 0.6]}}, "backward": {"rev-vdW-DF2_zero_point_change_to_the_top_eV": -0.11, "rev-vdW-DF2_prefactor_over_the_top_at_300_°C_per_s": "4.0e+13", "log10_rate_constant_per_s": {"rev-vdW-DF2": [-5.1, -1.7, 0.6], "r²SCAN+rVV10": [-6.1, -2.5, -0.1], "optB88-vdW": [-5.7, -2.2, 0.2], "RPBE": [-6.8, -3.2, -0.6], "range": [1.7, 1.5, 1.2], "range_without_RPBE": [1.0, 0.8, 0.7]}}}, "in_rev-vdW-DF2": {"apart": {"Ta(CH3)2(NH)Cl2*": "Ta to 1 N and 2 Ta; Cl to 1 Ta (×2); N to 2 Ta", "Ta(CH3)2NCl2*": "Ta to 1 N and 2 Ta; Cl to 1 Ta (×2); N to 2 Ta", "H*": "H to 2 Ta"}, "along_the_path": {"before": {"eV_against_the_top_on_the_structures_mesh": -0.34, "parting_N12–H13_Å": 1.04, "bonded": "Ta to 2 N and 2 Ta; Cl to 2 Ta; Cl to 1 Ta; N to 2 Ta"}, "top": {"eV_against_the_top_on_the_structures_mesh": 0.0, "parting_N12–H13_Å": 1.29, "bonded": "Ta to 1 N and 2 Ta; H to 1 Ta (×2); Cl to 2 Ta; Cl to 1 Ta; N to 2 Ta"}, "after": {"eV_against_the_top_on_the_structures_mesh": -1.16, "parting_N12–H13_Å": 2.33, "bonded": "Ta to 1 N and 2 Ta; H to 1 Ta; Cl to 2 Ta (×2); N to 2 Ta; H to 2 Ta"}}, "at_the_top": {"bonds_to_the_slab_Å": {"Ta1–N(s)": [2.03], "Ta1–Ta(s)": [2.92, 3.6], "H8–Ta(s)": [2.23], "Cl10–Ta(s)": [2.6, 2.8], "Cl11–Ta(s)": [2.67], "N12–Ta(s)": [2.12, 2.21], "H13–Ta(s)": [2.12]}, "own_bonds_Å": {"Ta1–C2": 2.2, "Ta1–C6": 2.23, "Ta1–Cl10": 2.79, "Ta1–Cl11": 2.68, "Ta1–N12": 1.92, "N12–H13": 1.29}, "bader_charge_e": -1.34, "bader_charges_e": {"Ta1": 2.28, "C2": -0.46, "C6": -0.39, "Cl10": -0.67, "Cl11": -0.65, "N12": -1.35}, "work_function_eV": {"clean": 4.28, "with_it": 4.55}, "d_band_centre_of_the_bonded_atoms_when_clean_eV": 0.89, "largest_move_of_a_slab_atom_Å": 0.11, "wavenumbers_cm-1": "1231i 32 72 84 105 115 130 144 148 158 159 173 202 211 237 302 378 435 456 476 510 585 618 630 661 762 1151 1175 1240 1328 1372 1386 1434 2620 2900 2933 2972 2988 3001", "structure_Å": "Ta1 0.00 0.00 1.55; C2 0.28 0.04 3.73; H3 -0.40 0.81 4.15; H4 0.05 -0.91 4.24; H5 1.30 0.34 4.00; C6 -1.75 -1.22 2.18; H7 -2.36 -0.72 2.95; H8 -2.56 -1.47 1.42; H9 -1.40 -2.17 2.61; Cl10 2.52 -1.20 1.38; Cl11 1.72 2.05 1.71; N12 -1.16 1.23 0.63; H13 -2.45 1.17 0.64; Ta(s) -0.61 0.29 -1.30; Ta(s) -1.85 -2.29 -0.52; N(s) -0.11 -1.34 0.02; Ta(s) 1.39 -2.40 -0.88; Ta(s) 3.52 0.30 -0.49; Ta(s) 1.34 2.90 -0.79; Ta(s) -1.89 2.87 -0.49"}}, "run_times": ["a search for a fragment's poses with the learned potential PET-MAD (109 atoms): 1,064 s on 16 vCPUs (Intel Xeon).", "a search for a step's saddles with the learned potential PET-MAD, 2 runs (109 atoms): 1,107 to 1,189 s each on 16 vCPUs (Intel Xeon).", "rev-vdW-DF2 search for a saddle and its ends in our DFT code, with the learned potential PET-MAD choosing the steps, 4 runs (109 atoms): 695 to 8,836 s each on 16 vCPUs (AMD EPYC, Intel Xeon).", "rev-vdW-DF2 relaxation of a slab in our DFT code (96 atoms): 72 s on 16 vCPUs (AMD EPYC).", "rev-vdW-DF2 single point on a slab in our DFT code, with a search for lower electronic states, 3 runs (96 to 109 atoms): 88 to 909 s each on 16 vCPUs (AMD EPYC, Intel Xeon).", "r²SCAN+rVV10 single point on a slab in our DFT code, with a search for lower electronic states, 2 runs (96 to 109 atoms): 280 to 424 s each on 16 vCPUs (AMD EPYC).", "optB88-vdW single point on a slab in our DFT code, with a search for lower electronic states, 2 runs (96 to 109 atoms): 127 to 486 s each on 16 vCPUs (Intel Xeon).", "RPBE single point on a slab in our DFT code, with a search for lower electronic states, 2 runs (96 to 109 atoms): 103 to 122 s each on 16 vCPUs (AMD EPYC, Intel Xeon).", "searches for saddles and their ends with a learned potential, and not DFT (109 atoms): 24 s on one shared H100.", "rev-vdW-DF2 force constants of an adsorbate by finite differences in our DFT code, 3 runs (109 atoms): 929 to 1,258 s each on 16 vCPUs (AMD EPYC)."]}